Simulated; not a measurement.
{"formula": "Sr4CaTe5", "space_group": "I4/mmm", "property": "band gap under pressure", "method": {"name": "r²SCAN+rVV10, from cells of slightly less and more volume with the shape and atoms relaxed, at 0 K", "program": "dft", "known_error": "In our tests of r²SCAN on nine mostly stiff crystals without moments, the gap's dE/d ln V was on average 1.0 eV from the measured one and its dE/dP 7 meV per GPa, though a soft crystal's error per GPa can be many times that."}, "notes": ["The slopes leave out spin–orbit coupling, which can change them.", "The remaining notes are on the crystal's structure and ground state.", "The gap in r²SCAN+rVV10 is typically 20 to 30% too narrow, by our tests.", "With spin–orbit coupling a gap in r²SCAN+rVV10 is usually too narrow, so it needn't be nearer the real one than the gap without."], "structure": {"cell": {"a": 4.676, "c": 33.005}, "sites": [["Sr", "4e", 0, 0, 0.199], ["Sr", "4e", 0, 0, 0.4011], ["Ca", "2a", 0, 0, 0], ["Te", "2b", 0, 0, 0.5], ["Te", "4e", 0, 0, 0.0974], ["Te", "4e", 0, 0, 0.3002]], "relaxed_in": "r²SCAN+rVV10", "starting_structure": "a calculated one from the Alexandria database"}, "values": {"gap_slope_with_pressure_meV_per_GPa": -69.8, "gap_slope_with_log_volume_eV": 2.61, "least_direct_gap_slope_with_log_volume_eV": 2.53, "hydrostatic_bulk_modulus_GPa": 37.4}, "ground_state": {"method": "r²SCAN+rVV10", "program": "dft", "energy_above_hull_meV_per_atom": 10, "band_gap_eV": 2.03, "band_gap_with_spin_orbit_eV": 1.76, "magnetic_order": "none"}, "notes_on_the_results": {"notes": ["With 2% less and more volume (steps of 0.02 in ln V), and the shape and atoms relaxed, the pressure changes by +0.78 and −0.72 GPa, which is a bulk modulus of 37.4 GPa. Each 1% of volume changes a by 0.33% and c by 0.33%.", "The r²SCAN+rVV10 gap changes by −54 meV when squeezed and by +51 meV when stretched, so dE/d ln V is 2.61 eV and dE/dP is −69.8 meV per GPa.", "The least direct gap changes by −52 meV when squeezed and by +49 meV when stretched, so its dE/d ln V is 2.53 eV and its dE/dP is −67.8 meV per GPa."]}, "run_times": {"this_property": ["r²SCAN+rVV10 relaxation in a fixed cell, 5 runs (10 atoms, 128 k-points): from 7 s (1 step) to 10 s (2 steps) on 16 vCPUs (AMD EPYC), summing to 44 s.", "r²SCAN+rVV10 single point with band energies, 3 runs (10 atoms, 25 k-points, bands at 25 k-points): 13 to 17 s each on 4 vCPUs (AMD EPYC), summing to 43 s.", "Together these used 15 vCPU-minutes."]}}